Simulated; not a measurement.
{"fragment": "Al(CH3)3", "formula": "AlC3H9", "covered_by": "Cl*, 12 in the cell, or 8.6 a nm²", "face": "Al₃Ta(110)", "about": "Part of a network of reactions for the thermal atomic layer deposition of Al3Ta on itself. The slab was cut from the crystal at rev-vdW-DF2's lattice (a = 3.846, c = 8.550 Å), and is 8.1 Å thick, with its lowest 57% of atoms held and Al outermost. In rev-vdW-DF2 it had the lowest surface energy of 23 endings of 9 low-index faces that aren't polar, each in its smallest cell, at chemical potentials midway between those of the film's equilibria with its two neighbouring solids. In rev-vdW-DF2's tests of this slab with Cl, CO and an adatom, a finer k-mesh than the energies' moved an energy of adsorption by up to 0.01 eV (0.7%), a wider cell (where the site was the same) by 0.01 eV (0.6%), and more held layers by 0.04 eV (2.3%), where the percentages are of those energies' mean size.", "method": "Plane-wave PAW DFT in our DFT code. rev-vdW-DF2 made the structures and vibrations, from starts that learned potentials proposed, and r²SCAN+rVV10, optB88-vdW and RPBE are single points on those structures. optB88-vdW is close kin to rev-vdW-DF2, so their agreement shows little. RPBE has no dispersion, so it binds large fragments too weakly, to the slab and to each other. A star marks what is adsorbed. Energies are electronic, with no zero-point energy unless they say so. PET-MAD ran with D3 dispersion. The slab is Al66Ta18, with its lowest 48 atoms held, in a cell of 1.40 nm² by 27.5 Å, with a dipole correction. Its k-mesh is 2×2 shifted for structures and 3×3 for energies, which are extrapolated from a Gaussian smearing of 0.2 eV. Each energy had a search for lower electronic states. rev-vdW-DF2's also tested for a magnet, and the other methods have spin only where it found one. In a bond or a structure the slab's atoms are marked (s) and the layer's (l), and z is from the slab's highest atom under the layer alone. Atoms count as bonded within 1.22 times the sum of their covalent radii plus 0.1 Å, and hollows of different stacking aren't told apart. Wavenumbers are with the slab held still, so by the reduced mass the stretch of a bond to one of its atoms is too low, by up to about half where that atom is much the lighter. The layer is held still too, so the stretch of a heavy atom's bond to one of its light atoms can be several times too low. The layer's copies are spectators, and whatever the equation names is added to them. Every structure has that same count, which stay whole on the slab but are arranged anew, and its energy is taken against the layer alone, as its own search arranged it, which needn't be the lowest way. What is added can squeeze the spectators into the rest of a small cell, which can cost more than on a wide face at this coverage. Only a metal atom that is added, bare or in a complex, may bond to spectators, and not if one of its ligands is their like. Any other bond to one counts as another species, and so as another step. Whether such a layer would form, or last at a process's temperature, isn't tested here.", "the_layer_alone_in_rev-vdW-DF2": {"copies_by_their_bonds": {"Cl to 2 Al": 7, "Cl to 2 Al and 1 Ta": 3, "Cl to 1 Al": 2}, "it_rebuilds_the_face": "It moves atoms of the slab by up to about 1.6 Å."}, "known_errors": ["Against 9 binding energies of H, O and small molecules on Ru, Rh and Ir, derived from measurements, the mean absolute error was 0.33 eV (29% of the mean size) in rev-vdW-DF2, 0.49 (43%) in r²SCAN+rVV10, 0.33 (29%) in optB88-vdW and 0.29 (25%) in RPBE. In rev-vdW-DF2, all of them were too strong. RPBE's error is mostly that of NH₃ and two alkanes, which it binds too weakly or not at all. In rev-vdW-DF2, 7 differences between them of over 0.2 eV (0.61 on average) were 25% off, and 100% had the right sign. So rev-vdW-DF2 missed our pass mark (0.2 eV and 25%, with differences under 50% off and 85% right in sign). Trends between faces are barely tested. No measured case had a halogen, a precursor or a large ligand, or was on Mo or a compound.", "In all 26 whole reactions that were checked against tabulated enthalpies (of metal halides, carbonyls and RuO₄), all four methods put the way from the gaseous precursor to the film too far uphill, by a mean 1.6 to 1.9 eV a molecule (47% to 57% of the mean size). Their spread doesn't show this error, and how it's shared among the steps is unknown.", "That check is of clean faces. Among spectators only two values were checked, water's binding among O on Ru and CO's barrier to burning among O on Rh (with 0.44 of a layer, against the measured 0.5), and the mean absolute error was 0.18 eV (20% of the mean size) in rev-vdW-DF2, 0.33 (37%) in r²SCAN+rVV10, 0.18 (21%) in optB88-vdW and 0.27 (30%) in RPBE. These are too few for a pass.", "A lower arrangement may exist. A fragment that is no step's reactant has seldom had such a start.", "Of 161 random states and tops on covered faces, a search twice as long from another seed found one lower by over 0.1 eV for 29 (18%), by 1.12 eV at most, and only a higher one for 25. It found one for 1 of the 2 that had none.", "In 14 random cases with no spin in the narrower cells, VASP's r²SCAN+rVV10 gave the saddles' heights over their two ends within 0.008 eV of this program's on average (1.0% of their mean size), and 0.04 eV at worst."], "search": "The learned potential PET-MAD relaxed 112 starts, and then 144 changes to the lowest. The starts brought the free molecule down onto the layer or into a hole in it, or took its poses from the clean face, so a lower form may lie behind a barrier. Some were set aside, as one of the slab's atoms left its site (12 starts); it broke up (5 starts); a spectator rose out of contact with the slab (3 starts). Another learned potential relaxed the lowest again. DFT relaxed 4 of the proposed structures.", "reaction": "Al(CH3)3(g) → Al(CH3)3*", "its_energy_eV": {"covered": {"rev-vdW-DF2": -0.54, "r²SCAN+rVV10": -0.57, "optB88-vdW": -0.7, "RPBE": 0.19, "range": "0.89 eV, 178% of their mean size (0.16 eV without RPBE)", "signs": "differ, but only by RPBE's"}, "clean": {"rev-vdW-DF2": -1.18, "r²SCAN+rVV10": -1.39, "optB88-vdW": -1.12, "RPBE": -0.26}}, "rise_from_the_clean_face_eV": {"rev-vdW-DF2": 0.64, "r²SCAN+rVV10": 0.82, "optB88-vdW": 0.43, "RPBE": 0.46, "range": "0.39 eV, 66% of their mean size (0.39 eV without RPBE)", "signs": "agree"}, "in_rev-vdW-DF2": {"bonded": "it lies clear of the slab; Al to a spectator's Cl", "bonded_on_the_clean_face": "Al to 2 Al and 1 Ta; C to 1 Al (×2)", "bonds_to_the_slab_Å": "none, and the nearest contact is 3.82 Å", "own_bonds_Å": {"Al1–C2": 1.98, "Al1–C6": 1.98, "Al1–C10": 1.98}, "bader_charge_e": 0.01, "bader_charges_e": {"Al1": 2.26, "C2": -0.7, "C6": -0.7, "C10": -0.7}, "work_function_eV": {"the_layer_alone": 5.0, "with_it": 5.3}, "wavenumbers_cm-1": "23 29 37 76 90 92 98 112 114 171 176 182 500 561 574 574 619 624 691 721 726 1173 1175 1179 1397 1399 1401 1404 1405 1410 2913 2915 2919 2976 2976 2978 2993 3002 3005", "to_the_nearest_spectators_Å": ["Al1–Cl(l) 2.70", "H7–Cl(l) 3.35", "H7–Cl(l) 3.37"], "structure_Å": "Al1 0.00 0.00 3.51; C2 -1.68 0.96 3.90; H3 -1.82 1.04 4.99; H4 -1.66 2.00 3.51; H5 -2.58 0.47 3.49; C6 -0.01 -1.96 3.23; H7 -0.01 -2.22 2.15; H8 -0.90 -2.44 3.67; H9 0.88 -2.45 3.66; C10 1.69 0.94 3.93; H11 1.84 0.97 5.02; H12 2.58 0.45 3.50; H13 1.67 1.98 3.58; Cl(l) 0.00 0.78 0.93; Cl(l) -2.39 -4.39 1.23; Cl(l) 2.38 -4.41 1.24"}, "notes": ["Al(CH3)3* is bound differently on the clean face (Al to 2 Al and 1 Ta; C to 1 Al (×2)), so the two faces' values are of unlike states."], "doubts": ["Some of these results are doubtful; see the notes after them."], "notes_on_the_results": {"doubts": ["Al(CH3)3*, with the layer, moves an atom of the slab by about 1.34 Å, so it doesn't simply lie on the face as that was cut.", "In rev-vdW-DF2 2 of 5 starts of Al(CH3)3* on the clean face didn't stay as they were. The lowest of those became Al(CH3)2* + CH3*, 0.03 eV above the given state, which may be short-lived."]}, "run_times": ["a search for a fragment's layers with the learned potential PET-MAD (108 atoms): 2,797 s on 16 vCPUs (AMD EPYC).", "anneals by molecular dynamics, and relaxations with a learned potential, and not DFT (96 atoms): 98 s on one shared H100.", "relaxations with a learned potential, and not DFT, 2 runs (96 to 109 atoms): 2 s each on one shared H100.", "rev-vdW-DF2 relaxation of a slab in our DFT code, 9 runs (96 to 109 atoms): 66 to 563 s each on 16 vCPUs (AMD EPYC, Intel Xeon).", "rev-vdW-DF2 single point on a slab in our DFT code, with a search for lower electronic states, 8 runs (96 to 109 atoms): 56 to 769 s each on 16 vCPUs (AMD EPYC, Intel Xeon).", "a search for a fragment's poses with the learned potential PET-MAD (97 atoms): 1,366 s on 16 vCPUs (Intel Xeon).", "a search for a fragment's poses among spectators with the learned potential PET-MAD (109 atoms): 2,514 s on 16 vCPUs (Intel Xeon).", "r²SCAN+rVV10 single point on a slab in our DFT code, with a search for lower electronic states, 5 runs (96 to 109 atoms): 174 to 467 s each on 16 vCPUs (AMD EPYC, Intel Xeon).", "optB88-vdW single point on a slab in our DFT code, with a search for lower electronic states, 5 runs (96 to 109 atoms): 56 to 242 s each on 16 vCPUs (AMD EPYC, Intel Xeon).", "RPBE single point on a slab in our DFT code, with a search for lower electronic states, 5 runs (96 to 109 atoms): 45 to 108 s each on 16 vCPUs (AMD EPYC, Intel Xeon).", "rev-vdW-DF2 force constants of an adsorbate by finite differences in our DFT code, 3 runs (109 atoms): 411 to 1,123 s each on 16 vCPUs (AMD EPYC, Intel Xeon).", "rev-vdW-DF2 relaxation with a molecule's height held in our DFT code, with the learned potential PET-MAD choosing the steps (109 atoms): 75 s on 16 vCPUs (AMD EPYC)."]}